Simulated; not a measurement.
{"formula": "Mg4SnSe6", "space_group": "Cc", "property": "point defect", "of": {"defect": "Sn on Se's site", "site": ["Se", "4a", 0.1172, 0.2661, 0.2883]}, "method": {"name": "r²SCAN+rVV10 supercell at one k-point, searched from several starting structures in PBEsol, corrected for its size, and set against HSE06's band edges", "program": "VASP 6.6.1, with our DFT code for the band edges and the permittivity, and pydefect 0.10.1 for the correction"}, "notes": ["The remaining notes are on the crystal's structure and ground state.", "The gap in r²SCAN+rVV10 is typically 20 to 30% too narrow, by our tests."], "caution": "Some of these results are doubtful; see the notes after them.", "structure": {"cell": {"a": 12.886, "b": 7.339, "c": 13.01, "beta": 108.16}, "sites": [["Mg", "4a", 0, 0.1007, 0], ["Mg", "4a", 0.1253, 0.1031, 0.7897], ["Mg", "4a", 0.152, 0.3814, 0.4848], ["Mg", "4a", 0.3499, 0.1494, 0.1223], ["Sn", "4a", 0.4153, 0.2772, 0.7435], ["Se", "4a", 0.0331, 0.2228, 0.5891], ["Se", "4a", 0.1172, 0.2661, 0.2883], ["Se", "4a", 0.1707, 0.266, 0.9825], ["Se", "4a", 0.3288, 0.0164, 0.8035], ["Se", "4a", 0.345, 0.2156, 0.5418], ["Se", "4a", 0.3928, 0.4018, 0.2919]], "relaxed_in": "r²SCAN+rVV10", "starting_structure": "a calculated one from the Alexandria database"}, "values": {"stable_charges": null, "transition_levels": null, "formation_energy_with_fermi_level_at_valence_band_top_eV": null, "formation_energy_with_fermi_level_in_mid_gap_eV": null}, "ground_state": {"method": "r²SCAN+rVV10", "program": "our DFT code", "energy_above_hull_meV_per_atom": 100, "magnetic_order": "none"}, "notes_on_the_results": {"notes": ["Charges from +4 to −2 were calculated, in a supercell of 66 atoms whose images lie 12.8 Å apart. There, at one mean-value k-point, away from Γ, VASP relaxed 25 defect structures with PBEsol, and then, with r²SCAN+rVV10, the best at each charge that the defect held. A relaxation stops, often at its first step in the second functional, once it is predicted to gain under 4 meV more in the first or 8 meV in the second, and that gain is counted. One that runs out of steps may have up to 50 meV left. The size correction (after Kumagai and Oba) uses a static permittivity of 9.3 to 11.1 by axis. Of three sites it is on the one that is lowest at a charge of −2, by 0.97 and 2.33 eV in PBEsol. Its other charges were started only there, and on another site its levels may differ. Of the six sites that Se has, only three were calculated.", "The band edges are HSE06's, by our DFT code, 2.7 eV apart. Aligned by the mean electrostatic potential, HSE06's valence-band top lies 0.32 eV below r²SCAN+rVV10's, and its conduction-band bottom 0.15 eV above r²SCAN+rVV10's, whose gap is 2.22 eV with the supercell's settings. These values leave out spin–orbit coupling, which narrows the ground state's gap by 0.07 eV. Unless it is said below, a deep level stays put while those edges move, so its depth changes by that edge's shift.", "The defect's levels aren't settled, since at a charge of +3, +2 and −2 the whole cell rearranged. Started from the same rearrangement, the perfect supercell gains nothing that matters in PBEsol, so the rearrangement is the defect's own, and reaches too far for this cell.", "The study goes on without counting those runs of the defect, so none of the numbers below is settled. As the Fermi level rises through the gap, the defect's charge goes from +4 to +3, then +2, then 0, then −1. (+4/+3) lies 0.37 eV above the valence-band top and 2.31 eV below the conduction-band bottom. (+3/+2) lies 0.56 eV above the valence-band top and 2.12 eV below the conduction-band bottom. (+2/0) lies 1.40 eV above the valence-band top and 1.29 eV below the conduction-band bottom. It takes more than one electron at once (negative U), and there the charge +1 lies 0.20 eV higher. (0/−1) lies 2.27 eV above the valence-band top and 0.41 eV below the conduction-band bottom.", "At a charge of −1, with one unpaired electron and 55% of the atoms' spin on one Sn, it has 2 Se at 2.62 to 3.10 Å, 1 Sn at 2.94 Å and 1 Mg at 3.00 Å, where Se had 1 Sn at 2.50 Å and 2 Mg at 2.60 to 2.71 Å (of which 1 Mg is now 4.48 Å away), and lies 1.3 Å off the site, and one Se atom has moved 1.9 Å towards the defect's site. At a charge of 0, it has 3 Se at 2.62 to 3.11 Å and 1 Sn at 3.03 Å, where Se had 1 Sn at 2.50 Å and 2 Mg at 2.60 to 2.71 Å (of which 2 Mg are now 4.35 to 4.38 Å away), and lies 1.3 Å off the site, and one Mg atom has moved 2.4 Å away from the defect's site. At a charge of +2, it has 3 Se at 2.84 to 3.03 Å and 1 Sn at 3.14 Å, where Se had 1 Sn at 2.50 Å and 2 Mg at 2.60 to 2.71 Å (of which 2 Mg are now 3.57 to 4.56 Å away), and lies 1.9 Å off the site, and one Mg atom has moved 2.5 Å away from the defect's site. At a charge of +3, with one unpaired electron and 62% of the atoms' spin on two Sn and two Se, it has 3 Se at 2.75 to 2.89 Å and 1 Sn at 3.19 Å, where Se had 1 Sn at 2.50 Å and 2 Mg at 2.60 to 2.71 Å (of which 2 Mg are now 3.75 to 4.52 Å away), and lies 1.7 Å off the site, and one Mg atom has moved 2.5 Å away from the defect's site. At a charge of +4, it has 3 Se at 2.59 to 2.64 Å and 1 Sn at 3.09 Å, where Se had 1 Sn at 2.50 Å and 2 Mg at 2.60 to 2.71 Å (of which 2 Mg are now 4.05 to 4.77 Å away), and lies 1.3 Å off the site, and 3 Mg atoms have moved 1.1 to 1.4 Å away from the defect's site.", "Formation energy, not settled: 2.00 eV with the Fermi level in mid-gap (−1.61 eV at the valence-band top and 1.70 eV at the conduction-band bottom), under the conditions of growth that favour the defect most, with chemical potentials, counted from the elements at 0 K, of −0.58 eV for Sn and −0.37 eV for Se, in equilibrium with solid SnSe₂ from the Materials Project and solid SnSe from the Materials Project. Under the conditions that favour it least, it costs 0.92 eV more. Where the energy is below zero, the defect would form until it had moved the Fermi level. These energies put the crystal 100 meV per atom above its competing phases of other formulas, so it is taken as level with them, which narrows the chemical potentials' range or fixes them.", "At a charge of +1 the defect can capture an electron from the conduction-band bottom, which frees 1.49 eV. Its luminescence isn't settled, since its levels aren't, so these numbers are only for information. The atoms then move, by 6.3 amu^½ Å in mass-weighted distance, and give 0.66 eV to phonons, so the emission peaks at 0.83 eV. Of that relaxation, 0.12 eV is the correction for the cell's size, mostly for the ions' polarisation beyond it. The motion and its forces are only those within the cell. By the forces that set off that motion, the phonons' mean energy is 17 meV, and so the Huang–Rhys factor is 38. That makes the band 0.25 eV wide at half its height in the cold, and 0.44 eV at 300 K. The two states' parabolas cross 0.26 eV up, which is the classical barrier to capture without light. Any error in HSE06's gap passes into these energies. This capture is at the level (+1/0), 1.19 eV above the valence-band top and 1.49 eV below the conduction-band bottom. That isn't among the levels above, since the state at a charge of +1 misses being stable by 0.20 eV where it comes nearest. In that state, with one unpaired electron and 83% of the atoms' spin on one Sn and three Se, it has 3 Se at 2.69 to 2.99 Å and 1 Sn at 3.09 Å, where Se had 1 Sn at 2.50 Å and 2 Mg at 2.60 to 2.71 Å (of which 2 Mg are now 4.34 to 4.39 Å away), and lies 1.4 Å off the site, and one Mg atom has moved 2.4 Å away from the defect's site.", "At a charge of +4, +3, +2, +1, −1 and −2 at least one starting structure didn't settle, or rearranged the whole cell, and is left out.", "These further numbers aren't settled. States at a charge of +3, +2 and −2 aren't counted, since the whole cell rearranged. If they are counted, then by r²SCAN+rVV10's own states, at +4, +3, +2, +1, 0, −1 and −2, (+4/+3) lies 0.17 eV above the valence-band top, (+3/+2) lies 0.55 eV above the valence-band top, (+2/0) lies 1.18 eV below the conduction-band bottom and (0/−2) lies 0.65 eV below the conduction-band bottom. The formation energy in mid-gap is then 1.79 eV, under the conditions of growth that favour the defect most.", "No charge more positive than +4 was calculated, though it may reach one, so a level may be missing, and the formation energy too high. Only the nearest neighbours are listed, so longer bonds may be left out."], "on_the_method": {"known_error": "This sort of defect wasn't checked systematically, but donors' levels deeper than 0.1 eV were 0.4 eV from measured ones on average, and anion vacancies' 0.6 eV; formation energies were 0.5 eV off for Schottky and Frenkel pairs, nearly all in halides, and a like calculation of neutral oxygen vacancies was 0.8 eV off."}}, "run_times": {"this_property": ["Our DFT code, r²SCAN single point (22 atoms, 18 k-points): 14 s on 4 vCPUs (AMD EPYC).", "Our DFT code, r²SCAN single point (22 atoms, 64 k-points): 22 s on 16 vCPUs (Intel Xeon).", "Our DFT code, r²SCAN single point with band energies, 4 runs (22 atoms): from 17 s (32 k-points, bands at 4 k-points) to 44 s (18 k-points, bands at 61 k-points) on 16 vCPUs (Intel Xeon), summing to 1.9 min.", "Our DFT code, HSE06 single point with band energies (22 atoms, 18 k-points, bands at 1 k-point): 2.5 min on 32 vCPUs (Intel Xeon).", "Our DFT code, r²SCAN DFPT Γ-point phonons, permittivity and Born charges with their ground state (22 atoms, 30 k-points, further k-points of its own for the field's response): 5.4 min on 16 vCPUs (Intel Xeon).", "pydefect, finite-size charge corrections, 38 runs: 2 to 6 s each on 4 vCPUs, summing to 99 s.", "Its runs, timed or not, include those on the perfect crystal, and any on an element, but not those behind its hull of competing phases."]}}